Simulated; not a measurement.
{"material": "amorphous SiO₂/largely crystalline HfO₂ with an oxide layer of 75% Sr and 25% Ho", "family": "dipole layers between amorphous silica and largely crystalline hafnia", "design": {"dopant": "Sr", "codopant": "Ho", "share": 25}, "added_cations_1e14_per_cm2": {"Ho": 1.81, "Sr": 5.44}, "method": "Learned potentials made this structure. NEP89 quenched the two films, and PET-MAD relaxed them, and then, with every mass set to 25 u, melted the middle of the stack at 5000 K, held it at 3200 K for 4.5 ps, cooled it to 1400 K in 9 ps and then to 100 K, and relaxed it. r²SCAN in our DFT code at 500 eV (PAW, Γ point, dipole correction) then relaxed it for up to 12 steps, towards 0.12 eV/Å. Atoms tagged 0 stayed where the potentials put them, and those tagged 2 moved as one body. The undoped stacks' and crystalline oxides' values were calculated beforehand in our DFT code, with the same PAW files. A threshold shift is the vacuum step of a blank, which is the same stack with a layer of HfO₂, less this stack's. The learned potential is poor for open 4f shells, so it melted Y in place of Ho, and only the DFT relaxation tells the two apart. There Ho is trivalent, with its 4f electrons held in the core, so their levels are left out of the gap.", "check_against_measurements": "This method missed its check: for six elements, differences between mean shifts were 0.32 V off, where 0.25 was allowed and predicting no change gives 0.44. That supports a large change's direction, and not its size. The other quantities are unchecked. No measured shift was compared for Ho. Measured with Sr alone, in other stacks: the most negative of five caps of unknown dose (Kirsch et al., Applied Physics Letters, 2008), whose shifts were 0.25 to 0.6 V in size (Sivasubramani et al., VLSI Symposium 2007).", "limits": "There is no silicon channel, gate metal or fixed charge, and the layer was put at the interface by hand. The potentials have no explicit long-range electrostatics. PET-MAD's energies favour large dipoles more than r²SCAN's do, so it probably exaggerates differences between layers. The slab's free faces can set its gap. The melt's height is fixed by an assumed volume for each oxide, which the added thickness mostly repeats.", "note": "This is one small glass. Its step scatters from glass to glass by 0.6 to 1.2 V, depending on the layer, so only the mean of many is a prediction. A state's shares are as our DFT code divides it among the atoms, and another division would give other shares.", "caution": "Some of these results are doubtful; see the notes after them.", "zero_of_the_shifts": "The blank only adds HfO₂ to HfO₂, which should shift nothing, yet its vacuum step lies 0.26 ± 0.05 V from that of the stack with no layer, for an unknown cause. So the zero of these shifts is unsure by about that much, and those from the blank were mostly more negative than the measured ones.", "threshold_shift_of_all_cells_V": {"mean": -0.954, "standard_error": 0.081, "cells": 128, "mean_from_the_stack_with_no_layer": -0.689}, "r2SCAN": {"vacuum_step_hafnia_less_silica_eV": -0.338, "slab_gap_eV": 4.121, "highest_filled_state_shares": {"Si": 0.0, "O": 0.95, "Hf": 0.05, "Ho": 0.0, "Sr": 0.0}, "lowest_empty_state_shares": {"Si": 0.08, "O": 0.64, "Hf": 0.08, "Ho": 0.03, "Sr": 0.18}, "threshold_shift_V": -1.055, "largest_force_left_eV_per_angstrom": 0.113, "dopants": {"Ho": {"effective_coordination_number": 5.56, "oxygen_bond_angstrom": 2.243, "share_of_its_oxygens_on_Si": 0.45, "share_of_its_oxygens_on_Hf": 0.55}, "Sr": {"effective_coordination_number": 4.86, "oxygen_bond_angstrom": 2.557, "share_of_its_oxygens_on_Si": 0.48, "share_of_its_oxygens_on_Hf": 0.63}}, "Si_O_Si_bridges": 41, "oxygens_on_one_Si": 14, "O_O_bonds": 0}, "structure_from_the_learned_potentials": {"cell_angstrom": [10.5, 10.5, 29.0], "elements": "Si O O O O O O O O O Si Si O Si O O O O O Si O O Si Si Si O O Si O O O O O Si Si Si Si O O O Si O Si O O Si O Si O O O O O O O Si Si O O Si O Si Si O O Si O O O O O Si Hf Hf O Hf Hf O O O Hf O Hf O O O O O O O O O O O Hf Hf O O O O O O O O O O O Hf O O O Hf O Hf Hf O Hf O O Hf O Hf Hf O O Hf O O Hf O O Hf Hf O Hf O O O Hf O Hf O O Hf O Ho Sr O O Sr O O Sr Sr O Sr O O O Ho Sr", "tags": "01001000000011111010000110011010001111010101011010101011001001100001111011121212221222222221112211222112122112121211121212221112211121211112122111111111111111111", "positions_angstrom": [[1.001, 0.464, 6.183], [0.925, 9.137, 9.866], [0.733, 9.462, 5.556], [10.414, 1.648, 5.842], [3.764, 9.241, 15.629], [9.079, 9.995, 8.52], [3.467, 5.588, 7.395], [7.79, 6.24, 5.195], [2.524, 7.428, 5.57], [0.857, 7.606, 7.508], [3.625, 1.691, 6.647], [9.263, 5.832, 5.778], [0.642, 0.206, 12.466], [2.158, 9.61, 15.534], [7.673, 1.302, 12.591], [7.932, 3.991, 12.115], [5.552, 8.252, 12.177], [1.061, 4.887, 7.745], [10.237, 8.138, 12.229], [0.24, 6.236, 8.138], [2.949, 3.075, 7.134], [9.174, 3.035, 7.875], [0.988, 7.881, 5.906], [8.28, 5.286, 11.158], [4.782, 2.782, 16.44], [4.939, 6.402, 5.247], [7.831, 2.153, 5.817], [0.633, 1.418, 11.396], [0.063, 6.579, 9.694], [4.55, 7.909, 7.327], [4.64, 1.963, 10.058], [6.599, 3.22, 7.875], [0.977, 0.293, 7.789], [2.572, 4.368, 8.008], [8.335, 2.426, 11.676], [0.13, 10.236, 9.065], [0.356, 6.898, 11.302], [9.767, 5.652, 11.771], [10.41, 6.859, 5.185], [1.436, 8.88, 14.207], [3.802, 6.824, 6.362], [8.098, 4.826, 9.617], [9.294, 2.764, 6.251], [4.038, 3.559, 12.026], [5.089, 1.95, 5.979], [6.408, 7.812, 10.927], [2.924, 4.017, 9.552], [7.906, 3.385, 8.852], [9.995, 2.532, 11.954], [3.947, 0.714, 7.88], [2.106, 2.033, 11.155], [9.305, 6.053, 7.402], [10.423, 1.045, 10.022], [6.349, 5.993, 7.357], [1.148, 3.698, 14.702], [3.44, 2.938, 10.71], [7.565, 9.588, 8.851], [6.233, 4.165, 5.42], [1.249, 9.054, 16.818], [6.339, 5.727, 5.75], [6.504, 0.295, 8.625], [4.93, 0.588, 9.16], [0.193, 9.347, 13.252], [2.498, 0.951, 5.735], [7.126, 8.416, 7.832], [6.422, 2.822, 6.288], [9.533, 4.225, 5.526], [7.338, 6.55, 11.491], [5.567, 7.191, 9.646], [8.899, 9.658, 18.096], [4.553, 9.918, 10.17], [5.906, 7.376, 8.062], [4.119, 0.646, 18.898], [1.336, 2.646, 19.619], [5.434, 9.671, 18.184], [8.84, 7.086, 23.386], [5.462, 8.376, 19.711], [1.836, 8.341, 21.802], [5.742, 2.861, 15.146], [1.839, 0.366, 21.996], [3.589, 9.753, 22.285], [5.339, 8.341, 21.804], [6.029, 6.53, 17.297], [0.092, 5.937, 23.809], [3.589, 3.13, 23.757], [8.839, 5.614, 22.0], [0.089, 8.376, 23.758], [5.337, 3.09, 21.8], [7.085, 3.129, 23.756], [7.088, 8.379, 23.761], [3.59, 0.69, 23.81], [6.662, 8.159, 16.317], [3.584, 2.284, 19.83], [4.492, 7.021, 18.52], [3.589, 4.501, 22.285], [0.089, 9.751, 22.288], [8.752, 5.693, 14.794], [7.374, 0.798, 16.566], [0.09, 3.128, 23.754], [7.088, 0.689, 23.815], [1.839, 3.091, 21.8], [9.751, 6.732, 18.939], [2.129, 0.892, 18.381], [3.59, 5.939, 23.812], [3.308, 3.248, 16.058], [8.838, 8.341, 21.804], [5.341, 0.365, 21.996], [8.066, 1.29, 18.416], [0.102, 9.337, 20.039], [5.338, 5.615, 21.997], [8.747, 2.718, 14.683], [7.088, 9.752, 22.29], [5.741, 5.708, 15.478], [1.84, 7.086, 23.384], [5.592, 9.941, 16.195], [6.212, 1.671, 19.212], [8.21, 0.792, 14.688], [8.838, 0.365, 22.001], [5.41, 3.802, 17.609], [5.34, 1.836, 23.384], [7.145, 9.59, 20.23], [8.839, 1.837, 23.385], [5.338, 7.086, 23.386], [7.087, 5.94, 23.81], [6.487, 10.21, 14.388], [8.77, 4.859, 19.148], [10.245, 1.172, 16.727], [0.09, 0.689, 23.811], [1.84, 1.838, 23.383], [0.086, 4.331, 20.111], [1.329, 3.5, 17.899], [0.382, 10.379, 18.22], [7.088, 4.502, 22.285], [3.686, 4.752, 20.19], [0.09, 4.502, 22.284], [7.854, 5.614, 17.415], [7.041, 4.51, 20.12], [1.866, 6.649, 11.643], [8.784, 8.397, 19.707], [1.842, 5.616, 21.994], [1.38, 2.406, 16.189], [3.585, 8.38, 23.755], [8.838, 3.09, 21.802], [5.221, 3.544, 19.684], [2.085, 0.707, 15.335], [7.46, 4.07, 15.901], [2.025, 6.532, 19.659], [4.635, 1.219, 16.931], [3.759, 9.608, 20.143], [9.4, 7.518, 16.492], [8.444, 3.193, 17.986], [10.158, 1.484, 19.394], [6.931, 7.344, 14.021], [3.694, 4.543, 14.096], [7.067, 7.278, 19.122], [5.336, 0.319, 12.356], [7.408, 8.974, 10.367], [9.396, 9.691, 14.214], [7.889, 2.338, 10.117], [9.922, 4.284, 13.694], [3.015, 8.105, 10.025]]}, "structure_after_r2SCAN": {"cell_angstrom": [10.5, 10.5, 29.0], "elements": "Si O O O O O O O O O Si Si O Si O O O O O Si O O Si Si Si O O Si O O O O O Si Si Si Si O O O Si O Si O O Si O Si O O O O O O O Si Si O O Si O Si Si O O Si O O O O O Si Hf Hf O Hf Hf O O O Hf O Hf O O O O O O O O O O O Hf Hf O O O O O O O O O O O Hf O O O Hf O Hf Hf O Hf O O Hf O Hf Hf O O Hf O O Hf O O Hf Hf O Hf O O O Hf O Hf O O Hf O Ho Sr O O Sr O O Sr Sr O Sr O O O Ho Sr", "tags": "01001000000011111010000110011010001111010101011010101011001001100001111011121212221222222221112211222112122112121211121212221112211121211112122111111111111111111", "positions_angstrom": [[1.001, 0.464, 6.183], [0.947, 9.148, 9.854], [0.733, 9.462, 5.556], [10.414, 1.648, 5.842], [3.764, 9.327, 15.444], [9.079, 9.995, 8.52], [3.467, 5.588, 7.395], [7.79, 6.24, 5.195], [2.524, 7.428, 5.57], [0.857, 7.606, 7.508], [3.625, 1.691, 6.647], [9.263, 5.832, 5.778], [0.572, 0.251, 12.452], [2.16, 9.673, 15.37], [7.862, 1.27, 12.57], [7.915, 3.981, 12.083], [5.502, 8.278, 12.143], [1.061, 4.887, 7.745], [10.227, 8.157, 12.145], [0.24, 6.236, 8.138], [2.949, 3.075, 7.134], [9.174, 3.035, 7.875], [0.988, 7.881, 5.906], [8.219, 5.287, 11.136], [4.653, 2.954, 16.223], [4.939, 6.402, 5.247], [7.831, 2.153, 5.817], [0.651, 1.459, 11.38], [0.091, 6.581, 9.688], [4.55, 7.909, 7.327], [4.657, 1.986, 10.023], [6.599, 3.22, 7.875], [0.977, 0.293, 7.789], [2.572, 4.368, 8.008], [8.403, 2.431, 11.648], [0.134, 10.244, 9.067], [0.332, 6.874, 11.297], [9.702, 5.675, 11.727], [10.41, 6.859, 5.185], [1.463, 8.881, 14.071], [3.802, 6.824, 6.362], [8.062, 4.84, 9.592], [9.294, 2.764, 6.251], [4.072, 3.627, 11.955], [5.089, 1.95, 5.979], [6.378, 7.818, 10.915], [2.906, 4.02, 9.544], [7.906, 3.385, 8.852], [10.054, 2.63, 11.879], [3.947, 0.714, 7.88], [2.148, 2.012, 11.139], [9.305, 6.053, 7.402], [10.445, 1.065, 10.004], [6.349, 5.993, 7.357], [1.116, 3.725, 14.433], [3.456, 2.945, 10.686], [7.565, 9.588, 8.851], [6.233, 4.165, 5.42], [1.264, 9.144, 16.676], [6.339, 5.727, 5.75], [6.504, 0.295, 8.625], [4.932, 0.596, 9.154], [0.163, 9.35, 13.193], [2.498, 0.951, 5.735], [7.126, 8.416, 7.832], [6.422, 2.822, 6.288], [9.533, 4.225, 5.526], [7.275, 6.543, 11.482], [5.548, 7.191, 9.637], [8.8, 9.711, 17.804], [4.571, 9.936, 10.174], [5.906, 7.376, 8.062], [3.92, 0.869, 18.624], [1.131, 2.846, 19.318], [5.337, 9.939, 18.002], [8.7, 7.332, 23.135], [5.349, 8.63, 19.471], [1.696, 8.586, 21.55], [5.588, 3.073, 14.928], [1.699, 0.611, 21.745], [3.449, 9.998, 22.034], [5.198, 8.586, 21.552], [5.922, 6.66, 17.156], [-0.048, 6.182, 23.558], [3.449, 3.375, 23.506], [8.699, 5.859, 21.749], [-0.051, 8.622, 23.507], [5.197, 3.335, 21.549], [6.945, 3.374, 23.505], [6.948, 8.624, 23.51], [3.45, 0.935, 23.559], [6.575, 8.291, 16.241], [3.331, 2.531, 19.504], [4.376, 7.28, 18.323], [3.449, 4.747, 22.034], [-0.051, 9.996, 22.037], [8.68, 5.766, 14.708], [7.253, 1.0, 16.526], [-0.05, 3.373, 23.503], [6.948, 0.934, 23.564], [1.699, 3.336, 21.549], [9.634, 6.864, 18.743], [1.933, 1.117, 18.002], [3.45, 6.184, 23.561], [3.162, 3.436, 15.933], [8.698, 8.586, 21.552], [5.201, 0.61, 21.745], [7.76, 1.337, 18.431], [0.021, 9.472, 19.745], [5.198, 5.861, 21.746], [8.672, 2.846, 14.631], [6.948, 9.997, 22.039], [5.672, 5.872, 15.343], [1.7, 7.331, 23.132], [5.562, 10.088, 16.02], [5.901, 1.855, 19.07], [8.443, 0.873, 14.844], [8.698, 0.61, 21.75], [5.3, 3.963, 17.392], [5.2, 2.082, 23.133], [7.108, 9.934, 19.926], [8.699, 2.082, 23.134], [5.198, 7.332, 23.135], [6.947, 6.185, 23.559], [6.64, 10.277, 14.352], [8.607, 4.952, 18.973], [10.079, 1.115, 16.212], [-0.05, 0.934, 23.56], [1.7, 2.083, 23.132], [-0.053, 4.481, 19.876], [0.959, 3.616, 17.563], [0.22, 10.498, 17.949], [6.947, 4.748, 22.034], [3.536, 5.013, 19.938], [-0.05, 4.747, 22.033], [7.738, 5.729, 17.276], [6.845, 4.724, 19.893], [1.822, 6.579, 11.703], [8.679, 8.531, 19.462], [1.702, 5.861, 21.742], [1.33, 2.471, 15.933], [3.445, 8.625, 23.504], [8.698, 3.336, 21.55], [5.019, 3.765, 19.463], [2.056, 0.761, 15.119], [7.323, 4.161, 15.793], [1.922, 6.97, 19.458], [4.513, 1.383, 16.671], [3.597, 9.834, 19.885], [9.401, 7.535, 16.312], [8.204, 3.245, 17.93], [9.991, 1.578, 19.088], [6.94, 7.494, 13.975], [3.576, 4.75, 13.91], [6.937, 7.47, 19.003], [5.548, 0.409, 12.308], [7.401, 8.965, 10.365], [9.397, 9.59, 14.197], [7.903, 2.335, 10.102], [9.824, 4.354, 13.624], [3.03, 8.134, 10.193]]}, "notes_on_the_results": {"known_limit": "Where our DFT code holds a lanthanide's 4f shell in the core, it uses pslibrary's PAW files with an added f projector. That projector was set by agreement with VASP, so a repeat in VASP isn't wholly independent. "}, "run_times": ["melt and quench of 2 cells with the learned potential PET-MAD, 64 runs (161 atoms): 2,515 to 6,656 s each on 4 vCPUs (AMD EPYC, Intel Xeon).", "r²SCAN relaxation in our DFT code, 128 runs (161 atoms): 128 to 1,848 s each on 16 vCPUs (AMD EPYC, Intel Xeon).", "HSE06 single point in our DFT code, 4 runs (161 atoms): 502 to 836 s each on 16 vCPUs (AMD EPYC, Intel Xeon)."]}